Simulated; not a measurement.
{"formula": "Zn3(AsO4)2·8H2O", "space_group": "C2/m", "property": "refractive index and optical absorption", "method": {"name": "r²SCAN+rVV10 by independent particles, moved to HSE06's gap, without excitons, local fields, phonons or spin–orbit coupling", "program": "dft", "known_error": "In our tests on 54 crystals with direct gaps over 1.2 eV, it missed the refractive index measured below the gap by 3% on average, while Abbe numbers were about a quarter too high, and absorption near the edge was often only half the measured."}, "notes": ["Local fields would lower the index and the absorption most for light polarised perpendicular to its layers. In our tests on four layered semiconductors, that index less the one within the layers was 0.2 to 0.6 too high, so a large birefringence may be half the real one, and a small one many times too small or of the wrong sign.", "The remaining notes are on the crystal's structure and ground state.", "The gap in r²SCAN+rVV10 is typically 20 to 30% too narrow, by our tests."], "caution": "The crystal's structure or ground state is in some doubt; see the notes after the results.", "structure": {"cell": {"a": 10.18, "b": 13.063, "c": 4.724, "beta": 105.2}, "sites": [["Zn", "2a", 0, 0, 0], ["Zn", "4g", 0, 0.3816, 0], ["H", "8j", 0.0346, 0.2132, 0.2813], ["H", "8j", 0.1224, 0.083, 0.64], ["H", "8j", 0.1261, 0.2965, 0.4869], ["H", "8j", 0.1879, 0.1322, 0.9509], ["As", "4i", 0.315, 0, 0.3742], ["O", "4i", 0.1474, 0, 0.3804], ["O", "4i", 0.4063, 0, 0.7279], ["O", "8j", 0.0992, 0.1176, 0.8077], ["O", "8j", 0.1003, 0.2684, 0.2865], ["O", "8j", 0.159, 0.3895, 0.7901]], "relaxed_in": "r²SCAN+rVV10", "starting_structure": "a measured one from the Crystallography Open Database"}, "values": {"refractive_index_at_long_wavelengths": 1.65, "electronic_permittivity": 2.73, "refractive_index_at_589_nm": 1.67, "refractive_index_at_589_nm_by_polarisation": {"at 17° from a": 1.65, "along b": 1.67, "at 32° from c": 1.68}, "birefringence_at_long_wavelengths": 0.034, "birefringence_at_589_nm": 0.034, "abbe_number": 62, "onset_of_direct_absorption_at_1_per_μm_eV": 6.1, "onset_above_band_gap_eV": 0.68, "onset_of_direct_absorption_at_10_per_μm_eV": 6.86, "direct_absorption_at_589_nm_per_μm": 0, "efficiency_of_an_ideal_solar_cell_0.5_μm_thick_by_direct_absorption_percent": 0.0}, "measured": ["Measured: refractive index 1.638 (koettigite, at 589 nm)."], "ground_state": {"method": "r²SCAN+rVV10", "program": "dft", "energy_above_hull_meV_per_atom": 0, "magnetic_order": "none"}, "notes_on_the_results": {"notes": ["Every transition is moved up by 1.42 eV, which makes the least direct gap 5.60 eV, as in HSE06. The band gap in HSE06 is 5.42 eV, and without phonons nothing is absorbed between the two.", "The transition across r²SCAN+rVV10's least direct gap, at Γ, is forbidden or nearly so: its Kane energy 2|p|²/m is under 0.01 eV. The first transition at that point whose mean Kane energy is 1 eV or more lies 0.47 eV higher.", "Direct absorption that is under 1 per μm, but can still matter in a thick piece, begins at the least direct gap of 5.60 eV.", "Some polarisation reaches 1 per μm at 6.04 eV, and at 6.38 eV all of them do, a spread of 0.35 eV. The first polarisation lies at 3° from a and the last along b, 90° apart.", "Up to 13 eV, the mean ε₂, smoothed, has peaks of 1.3 at 7.9 eV and 2.8 at 10.7 eV.", "The onsets share the error of HSE06's gap. In our tests on crystals other than halides to which it gave 4 to 6 eV, HSE06 missed 14 measured band gaps by 0.4 eV on average, nearly always too narrow, and 28 edges of absorption by as much, either way.", "The remaining notes are on the crystal's structure and ground state.", "Learned potentials relaxed some other structures of this formula and put them higher, and DFT didn't calculate them, so one may still be lower."]}, "run_times": {"this_property": ["HSE06 single point with band energies (37 atoms, 24 k-points, bands at 3 k-points): 26 s on 16 vCPUs (AMD EPYC).", "r²SCAN+rVV10 single point with independent-particle optics, 2 runs (37 atoms, 75 k-points): 22 s (1 k-point for the optics, 53 empty bands) and 4.1 min (81 empty bands) on 16 vCPUs (AMD EPYC).", "Together these used 78 vCPU-minutes."]}}